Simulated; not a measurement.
{"series": "Guests put into the same voids of amorphous TaN, in which only the guest changes", "guest": "Y", "host": "amorphous TaN", "what": "One extra Y atom, put in turn into each cell's roomiest void and the roomiest that lies 4.5 Å or more from that, and the lowest way that was found out of the place in which it comes to rest. That can be the site of a host atom, which it has pushed away. These are single hops, often uphill or with neighbours moving too, and not a path across the film.", "method": "Plane-wave PAW DFT in our DFT code, in neutral cells at the host's own lattice, with a Gaussian smearing of 0.1 eV and no vibrational terms. r²SCAN relaxed the atoms to about 0.025 eV/Å, and ran climbing-image elastic bands to 0.06, at the one k-point (¼, ¼, ¼) and without the program's default test that a top has only one unstable direction. Its energies are single points with a search for lower electronic states, on a shifted 2×2×2 mesh, with a smooth cutoff centred on 510 eV, and are extrapolated to no smearing. PBEsol and RPBE have the same structures, scaled to the host's volume in that functional, with no relaxation or search of their own, so a very low barrier can come out negative. They start from r²SCAN's state, or for a foreign guest from V to Ni afresh, with a moment on it.", "search": "The learned potential PET-MAD-S 1.6 let the guest fall, up to six times, to any lower state that it found within 2 Å or behind a barrier under 0.3 eV. It then pulled it in up to 16 directions until it rested in a well 2 Å or more away, and relaxed up to six of those paths. r²SCAN ran up to four of the lowest. From r²SCAN's start, another learned potential then made bands to up to 32 points around the guest, and r²SCAN ran up to three of the lowest. Where r²SCAN met a lower start, both searches proposed again from there, for up to six rounds in all. r²SCAN's lowest band from the last start that moves the guest 1.8 Å or more is given, with any that ends in a well preferred. In 1 of the voids a like guest's result pointed to a much lower path or site, so its path, or its whole structure with this guest in its place, was tried too, with more rounds from any lower start. ", "definitions": "The solution energy is the cell's with the guest, less the host's and that of an atom of the guest's element. Where the host relaxed to a lower state once the guest was taken out, that state is the reference (host_settled_by_eV). The barrier is the path's top over its start, and the top over the element is the sum of those two. Any settling of the glass along the path counts in its top and end. Where the guest's resting place includes the chief moves of a still lower state, which the same cell reached once a guest was taken out in another run, that one is the reference (host_settled_in_another_run_by_eV). An element's reference is its crystal, relaxed in each functional: hexagonal close-packed Y (μB an atom: 0.7 in r²SCAN, though the real metal is no magnet). A rate is (kT/h) exp(−barrier/kT), with that prefactor assumed, for a guest that is already at the start. It ignores the hop back, and so is no rate of diffusion. Neighbours lie within 0.45 Å of the sum of the two covalent radii. Charges and volumes are Bader's, and are null where the program warned of unstable basins at or beside the guest, and for Be, whose charges proved erratic. Moments are Hirshfeld's, and in a host that is otherwise no magnet a small one on the cell alone may be an artefact. atoms_near lists those within 3.6 Å of the guest, by their x, y and z from it in Å. band is at the one k-point, and gives each image's distance of the guest from its start in Å, and its energy in eV. Of the other bands, an unfinished one was usually stopped as too high, so its top is no saddle, and one to no well ends under 0.05 eV below its top. band's_warnings are the program's own codes. estimated_change_at_a_relaxed_volume_eV comes from the pressures and the bulk modulus, and isn't included in any value.", "lab_check": "This missed its check. It rests on three loose measurements of Cu's activation energy, with a mark of 25% on average. The last probably includes the energy of solution, and our mean top over the element is 58% under it. We found no value that we could use for amorphous Ta–N, Ta–Si–N, Ti–Si–N, W–N or a carbide. In 32 scored cases in metallic glasses the same barrier was on average 53% off, and too low in all. So these single hops' barriers and rates shouldn't be taken for those of long-range diffusion. No solution energy was checked.", "known_errors": "Sites differ, so in nitrides and carbides a case's mean solution energy has a standard error of about 0.24 eV (34% of its typical size), and its mean barrier one of 0.23 eV (18%). In other hosts those are 0.16 eV (26%) and 0.18 eV (16%). A missed path leaves a barrier too high, and a missed site leaves a solution energy too high and usually its barrier too low. A settling of the glass that no run exposed counts as binding, and leaves a solution energy too low. The later rounds of the search lowered the first round's top by over 0.1 eV in 161 of 791 voids. In 5% of hops the motion across the top is chiefly the host's, so the barrier of the guest's own step may differ. In 15 cases, a search twice as hard from another seed moved 90 solution energies by a mean of 0.24 eV (31% of their mean size): 22 down and 14 up by over 0.1 eV, and at worst by 2.0. It moved 88 barriers by a mean of 0.29 eV (22% of their mean size): 22 down and 24 up by over 0.1 eV, and at worst by 2.5. It moved those 15 cases' mean barriers by a mean of 0.16 eV (12% of their mean size). Going from the one k-point to the mesh moved 1309 barriers of voids and vacancies by a mean of 0.05 eV (5% of their mean size), and a 3×3×3 mesh then moved 16 voids' barriers by a mean of 0.02 eV (1% of their mean size). VASP's r²SCAN, on the same structures, differed from 23 barriers by a mean of 0.005 eV (0.5% of their mean size). The test of a top's order left 13 voids' barriers unchanged, 12 of them in metallic glasses. Three more, in trial cells of nitrides, gave no comparison, as the repeat found a lower start. No larger cell was tried.", "the_host": {"cells": "3 periodic cells with no surface, chosen from four or five for a low energy and no strong Bragg peak, though so small a cell can be partly ordered or demixed. Learned potentials quenched them from the melt (NEP89, under 1 GPa, at about 600 K/ps; PET-MAD-S 1.6 at about 300 K/ps), with springs to keep hot anions from pairing. The learned PET-MAD-S 1.6 annealed each briefly and kept whichever of 430 or more local disturbances, swaps of unlike atoms among them, lowered it, and r²SCAN relaxed it to about zero stress. Such a glass can still settle further, and a deposited film can be more porous, less pure or crystalline.", "atoms_in_a_cell": {"N": 56, "Ta": 56}, "in_r²SCAN_without_spin": {"density_g_cm3": 13.41, "one_cell's_rough_bulk_modulus_GPa": 250, "states_at_the_Fermi_level_per_eV_and_atom": 0.26, "mean_Bader_charges_e": {"N": -1.7, "Ta": 1.7}}}, "over_the_voids": {"solution_energy_eV": {"count": 6, "mean": {"RPBE": -0.68}, "r²SCAN's_range": [-2.39], "r²SCAN's_standard_error": 0.4, "methods'_agreement_beyond_0.05_eV": {"on_each_member's_sign": {"agree": 4, "disagree": 2}, "on_each_pair's_order": {"agree": 14, "disagree": 0, "too_close_to_tell": 1}}}, "barrier_eV": {"count": 6, "mean": {"r²SCAN": 2.76, "PBEsol": 2.73, "RPBE": 2.44}, "r²SCAN's_range": [4.99], "r²SCAN's_standard_error": 0.55, "methods'_agreement_beyond_0.05_eV": {"on_each_member's_sign": {"agree": 6, "disagree": 0}, "on_each_pair's_order": {"agree": 15, "disagree": 0}}}, "top_over_the_element_eV": {"count": 6, "mean": {"r²SCAN": 1.77, "RPBE": 1.76}, "r²SCAN's_range": [0.75, 3.55], "r²SCAN's_standard_error": 0.52, "methods'_agreement_beyond_0.05_eV": {"on_each_member's_sign": {"agree": 5, "disagree": 0, "too_close_to_tell": 1}, "on_each_pair's_order": {"agree": 13, "disagree": 1, "too_close_to_tell": 1}}}}, "voids": [{"cell": 1, "solution_energy_eV": {"r²SCAN": -0.84, "PBEsol": -1.42, "RPBE": -0.65}, "barrier_eV": {"r²SCAN": 1.7, "PBEsol": 1.54, "RPBE": 1.53}, "top_over_the_element_eV": {"r²SCAN": 0.86, "PBEsol": 0.13, "RPBE": 0.87}, "end_over_start_eV": {"r²SCAN": 0.27, "PBEsol": 0.24, "RPBE": 0.07}, "log10_of_the_hop's_rate_per_s": {"100 °C": {"r²SCAN": -10.0, "PBEsol": -8.0, "RPBE": -7.7, "spread": 2.3}, "400 °C": {"r²SCAN": 0.4, "PBEsol": 1.6, "RPBE": 1.7, "spread": 1.3}}, "in_r²SCAN": {"start's_distance_from_the_void_Å": 0.5, "at_the_start": {"neighbours": {"N": {"count": 6, "shortest_Å": 2.31, "mean_Å": 2.48}, "Ta": {"count": 13, "shortest_Å": 2.97, "mean_Å": 3.32}}, "charge_e": 1.76, "volume_Å³": 12.8, "moment_μB": 0.0}, "host_atoms_displaced_over_1_Å_at_the_start": {"Ta": 1}, "rise_in_the_cell's_pressure_on_insertion_GPa": 1.26, "estimated_change_at_a_relaxed_volume_eV": {"solution_energy": -0.03, "barrier": -0.03}, "at_the_top": {"neighbours": {"N": {"count": 5, "shortest_Å": 2.16, "mean_Å": 2.36}, "Ta": {"count": 11, "shortest_Å": 3.01, "mean_Å": 3.43}}, "charge_e": 1.9, "volume_Å³": 13.4, "moment_μB": 0.0}, "moving_most_across_the_top": "the guest", "at_the_end": {"neighbours": {"N": {"count": 6, "shortest_Å": 2.24, "mean_Å": 2.33}, "Ta": {"count": 11, "shortest_Å": 2.98, "mean_Å": 3.43}}, "charge_e": 1.96, "volume_Å³": 12.9, "moment_μB": 0.0}, "jump_Å": 2.35, "neighbours_left_behind": 10, "other_atoms_that_moved_over_1_Å": ["Ta 2.3", "N 1.5"], "band": [[0.0, 0.0], [0.3, 0.41], [0.6, 1.41], [0.6, 1.26], [0.7, 1.14], [1.5, 1.76], [2.2, 1.29], [2.4, 1.04], [2.4, 0.49], [2.4, 0.26], [2.4, 0.3]], "band's_warnings": ["neb_end_point"], "other_bands'_tops_eV": ["1.81", "5.36 (unfinished)"], "moved_with_spin": false, "rise_in_the_cell's_pressure_from_start_to_top_GPa": 0.64}}, {"cell": 1, "barrier_eV": {"RPBE": 1.16}, "end_over_start_eV": {"PBEsol": 0.7, "RPBE": 0.52}, "log10_of_the_hop's_rate_per_s": {"100 °C": {"r²SCAN": -4.1, "PBEsol": -4.1, "RPBE": -2.7, "spread": 1.4}, "400 °C": {"r²SCAN": 3.7, "PBEsol": 3.7, "RPBE": 4.5, "spread": 0.8}}, "in_r²SCAN": {"start's_distance_from_the_void_Å": 0.7, "at_the_start": {"neighbours": {"N": {"count": 5, "shortest_Å": 2.32, "mean_Å": 2.45}, "Ta": {"count": 12, "shortest_Å": 3.07, "mean_Å": 3.33}}, "charge_e": 1.68, "volume_Å³": 13.4, "moment_μB": 0.0}, "host_atoms_displaced_over_1_Å_at_the_start": {"N": 1, "Ta": 2}, "rise_in_the_cell's_pressure_on_insertion_GPa": 2.14, "estimated_change_at_a_relaxed_volume_eV": {"solution_energy": -0.08, "barrier": -0.01}, "at_the_top": {"neighbours": {"N": {"count": 6, "shortest_Å": 2.34, "mean_Å": 2.52}, "Ta": {"count": 11, "shortest_Å": 3.01, "mean_Å": 3.3}}, "charge_e": 1.77, "volume_Å³": 13.2, "moment_μB": 0.0}, "moving_most_across_the_top": "Ta, 3.3 Å from the guest", "at_the_end": {"neighbours": {"N": {"count": 6, "shortest_Å": 2.18, "mean_Å": 2.39}, "Ta": {"count": 12, "shortest_Å": 3.02, "mean_Å": 3.46}}, "charge_e": 1.92, "volume_Å³": 13.4, "moment_μB": 0.0, "cell's_moment_μB": 0.5}, "jump_Å": 2.68, "neighbours_left_behind": 8, "other_atoms_that_moved_over_1_Å": ["Ta 3.1", "N 1.3"], "band": [[0.0, 0.0], [0.2, 1.22], [0.4, 0.86], [0.4, 0.99], [0.4, 0.68], [0.4, 0.72], [0.4, 0.55], [1.0, 0.86], [1.7, 0.98], [2.2, 0.88], [2.7, 0.74]], "band's_warnings": ["neb_end_point"], "other_bands'_tops_eV": ["2.79 (unfinished)"], "moved_with_spin": false, "rise_in_the_cell's_pressure_from_start_to_top_GPa": 0.13}}, {"cell": 2, "solution_energy_eV": {"r²SCAN": -1.41, "PBEsol": -1.82, "RPBE": -1.01}, "barrier_eV": {"r²SCAN": 2.2, "PBEsol": 1.87, "RPBE": 1.75}, "top_over_the_element_eV": {"r²SCAN": 0.79, "PBEsol": 0.05, "RPBE": 0.75}, "end_over_start_eV": {"r²SCAN": 1.37, "PBEsol": 1.09}, "log10_of_the_hop's_rate_per_s": {"100 °C": {"r²SCAN": -16.8, "PBEsol": -12.4, "RPBE": -10.8, "spread": 6.0}, "400 °C": {"r²SCAN": -3.3, "PBEsol": -0.9, "RPBE": 0.0, "spread": 3.3}}, "in_r²SCAN": {"start's_distance_from_the_void_Å": 0.5, "at_the_start": {"neighbours": {"N": {"count": 7, "shortest_Å": 2.29, "mean_Å": 2.48}, "Ta": {"count": 12, "shortest_Å": 2.94, "mean_Å": 3.31}}, "charge_e": 1.8, "volume_Å³": 12.6, "moment_μB": 0.0, "atoms_near": "N -0.11 -2.04 1.03; N -1.21 1.88 0.68; N 1.65 0.55 1.64; N 2.15 -1.02 -0.38; N 0.11 -1.57 -1.87; N -2.24 -0.16 -1.37; N 1.68 2.15 -0.77; Ta -1.75 -2.17 -0.93; Ta 1.12 2.47 1.41; Ta -0.74 -0.01 -3.00; Ta 1.99 -1.55 1.78; Ta -2.00 0.89 2.34; Ta 3.10 0.82 -0.01; Ta -2.35 1.96 -1.10; Ta 1.02 -3.05 -0.58; N -0.94 2.05 -2.56; Ta 2.32 -0.98 -2.40; N 1.22 0.63 -3.28; Ta -2.28 -1.98 1.95"}, "host_atoms_displaced_over_1_Å_at_the_start": {}, "rise_in_the_cell's_pressure_on_insertion_GPa": 1.5, "estimated_change_at_a_relaxed_volume_eV": {"solution_energy": -0.05, "barrier": -0.16}, "at_the_top": {"neighbours": {"N": {"count": 5, "shortest_Å": 2.16, "mean_Å": 2.54}, "Ta": {"count": 9, "shortest_Å": 2.85, "mean_Å": 3.28}}, "charge_e": 1.7, "volume_Å³": 14.7, "moment_μB": 0.0}, "moving_most_across_the_top": "the guest", "at_the_end": {"neighbours": {"N": {"count": 5, "shortest_Å": 2.3, "mean_Å": 2.48}, "Ta": {"count": 12, "shortest_Å": 2.82, "mean_Å": 3.36}}, "charge_e": 1.62, "volume_Å³": 14.2, "moment_μB": 0.0}, "jump_Å": 2.33, "neighbours_left_behind": 10, "other_atoms_that_moved_over_1_Å": ["N 1.5", "Ta 1.1", "N 1.1"], "band": [[0.0, 0.0], [0.0, 0.47], [0.1, 1.46], [0.1, 1.13], [0.1, 0.62], [0.1, 0.91], [0.1, 1.14], [0.5, 1.48], [1.1, 2.04], [1.9, 1.56], [2.3, 1.18]], "other_bands'_tops_eV": ["4.05"], "proposed_paths_that_gave_no_band": 1, "moved_with_spin": false, "rise_in_the_cell's_pressure_from_start_to_top_GPa": 1.85}}, {"cell": 2, "solution_energy_eV": {"r²SCAN": -2.39, "PBEsol": -2.68, "RPBE": -1.9}, "barrier_eV": {"r²SCAN": 3.15, "PBEsol": 3.04, "RPBE": 2.76}, "top_over_the_element_eV": {"r²SCAN": 0.75, "PBEsol": 0.36, "RPBE": 0.86}, "end_over_start_eV": {"r²SCAN": 2.78, "PBEsol": 2.76, "RPBE": 2.32}, "log10_of_the_hop's_rate_per_s": {"100 °C": {"r²SCAN": -29.6, "PBEsol": -28.2, "RPBE": -24.4, "spread": 5.2}, "400 °C": {"r²SCAN": -10.4, "PBEsol": -9.6, "RPBE": -7.5, "spread": 2.9}}, "in_r²SCAN": {"start's_distance_from_the_void_Å": 0.7, "at_the_start": {"neighbours": {"N": {"count": 7, "shortest_Å": 2.21, "mean_Å": 2.47}, "Ta": {"count": 11, "shortest_Å": 3.1, "mean_Å": 3.3}}, "charge_e": 1.87, "volume_Å³": 12.6, "moment_μB": 0.0}, "host_atoms_displaced_over_1_Å_at_the_start": {"Ta": 1}, "rise_in_the_cell's_pressure_on_insertion_GPa": 1.6, "estimated_change_at_a_relaxed_volume_eV": {"solution_energy": -0.05, "barrier": -0.18}, "at_the_top": {"neighbours": {"N": {"count": 6, "shortest_Å": 2.24, "mean_Å": 2.52}, "Ta": {"count": 11, "shortest_Å": 3.08, "mean_Å": 3.4}}, "charge_e": 1.85, "volume_Å³": 14.4, "moment_μB": 0.0, "atoms_near": "N 1.41 1.33 -1.11; N -1.68 0.54 1.58; N -0.91 0.48 -2.18; N 0.61 -1.58 -1.73; N 1.70 -2.10 0.77; N -0.82 2.77 -0.20; Ta 0.12 -3.06 -0.37; Ta -1.93 -1.55 1.89; Ta 1.28 0.07 -2.91; Ta 1.20 2.97 0.20; N 0.09 -0.69 3.16; Ta -3.11 1.18 -0.02; Ta -0.37 2.45 -2.26; Ta 2.89 -1.68 -0.89; N -1.79 -2.99 0.43"}, "moving_most_across_the_top": "Ta, 3.3 Å from the guest", "at_the_end": {"neighbours": {"N": {"count": 5, "shortest_Å": 2.24, "mean_Å": 2.42}, "Ta": {"count": 11, "shortest_Å": 3.08, "mean_Å": 3.44}}, "charge_e": 1.82, "volume_Å³": 14.7, "moment_μB": 0.0}, "jump_Å": 2.4, "neighbours_left_behind": 10, "other_atoms_that_moved_over_1_Å": ["N 1.3", "Ta 1.3", "N 1.2"], "band": [[0.0, 0.0], [0.1, 0.07], [0.6, 0.68], [1.1, 1.29], [1.3, 1.73], [1.6, 2.21], [1.9, 3.2], [2.2, 2.9], [2.4, 2.81], [2.4, 2.74]], "moved_with_spin": false, "rise_in_the_cell's_pressure_from_start_to_top_GPa": 1.99}}, {"cell": 3, "solution_energy_eV": {"r²SCAN": -1.44, "PBEsol": -1.91, "RPBE": -1.03}, "barrier_eV": {"r²SCAN": 4.99, "PBEsol": 5.14, "RPBE": 4.4}, "top_over_the_element_eV": {"r²SCAN": 3.55, "PBEsol": 3.23, "RPBE": 3.37}, "end_over_start_eV": {"r²SCAN": 4.84, "PBEsol": 4.86, "RPBE": 4.34}, "log10_of_the_hop's_rate_per_s": {"100 °C": {"r²SCAN": -54.5, "PBEsol": -56.5, "RPBE": -46.5, "spread": 10.0}, "400 °C": {"r²SCAN": -24.2, "PBEsol": -25.3, "RPBE": -19.8, "spread": 5.5}}, "in_r²SCAN": {"start's_distance_from_the_void_Å": 0.3, "at_the_start": {"neighbours": {"N": {"count": 7, "shortest_Å": 2.21, "mean_Å": 2.5}, "Ta": {"count": 11, "shortest_Å": 3.0, "mean_Å": 3.3}}, "charge_e": 1.88, "volume_Å³": 12.2, "moment_μB": 0.0, "atoms_near": "N 1.73 -0.82 -1.10; N 0.21 1.38 1.71; N 0.05 -1.85 1.30; N -2.18 0.57 -0.75; N 1.49 1.93 -0.93; N -1.22 -2.14 -1.29; Ta -1.56 -0.44 -2.53; Ta -2.28 1.63 1.08; N -2.26 -0.13 2.03; Ta 2.09 -2.18 0.64; Ta -0.54 -0.52 3.02; Ta 1.54 0.61 -2.73; N -0.51 1.34 -2.87; Ta 3.20 0.93 -0.20; Ta 0.79 -2.43 -2.16; Ta 0.77 3.24 0.55; Ta 2.22 0.90 2.50; N -1.37 3.18 0.06"}, "host_atoms_displaced_over_1_Å_at_the_start": {}, "rise_in_the_cell's_pressure_on_insertion_GPa": 1.29, "estimated_change_at_a_relaxed_volume_eV": {"solution_energy": -0.03, "barrier": -0.32}, "at_the_top": {"neighbours": {"N": {"count": 5, "shortest_Å": 2.16, "mean_Å": 2.47}, "Ta": {"count": 10, "shortest_Å": 2.59, "mean_Å": 3.16}}, "charge_e": 1.46, "volume_Å³": 13.3, "moment_μB": 0.0}, "moving_most_across_the_top": "the guest", "at_the_end": {"neighbours": {"N": {"count": 6, "shortest_Å": 2.2, "mean_Å": 2.47}, "Ta": {"count": 11, "shortest_Å": 2.71, "mean_Å": 3.25}}, "charge_e": 1.52, "volume_Å³": 12.8, "moment_μB": 0.0}, "jump_Å": 3.92, "neighbours_left_behind": 13, "other_atoms_that_moved_over_1_Å": ["Ta 1.1", "N 1.1", "N 1.0", "Ta 1.0"], "band": [[0.0, 0.0], [0.0, 0.91], [0.4, 1.36], [1.1, 2.49], [1.9, 3.32], [2.3, 3.87], [2.8, 4.91], [3.4, 5.11], [3.8, 4.75], [3.9, 4.66], [3.9, 4.93]], "band's_warnings": ["neb_end_point"], "moved_with_spin": false, "rise_in_the_cell's_pressure_from_start_to_top_GPa": 3.2}}, {"cell": 3, "took_the_site_of_a_host_atom": "Ta", "solution_energy_eV": {"r²SCAN": -0.06, "PBEsol": -0.57, "RPBE": 0.08}, "barrier_eV": {"r²SCAN": 3.26, "PBEsol": 3.5, "RPBE": 3.05}, "top_over_the_element_eV": {"r²SCAN": 3.2, "PBEsol": 2.93, "RPBE": 3.13}, "end_over_start_eV": {"r²SCAN": 2.7, "PBEsol": 2.9, "RPBE": 2.5}, "log10_of_the_hop's_rate_per_s": {"100 °C": {"r²SCAN": -31.1, "PBEsol": -34.4, "RPBE": -28.3, "spread": 6.1}, "400 °C": {"r²SCAN": -11.2, "PBEsol": -13.1, "RPBE": -9.7, "spread": 3.4}}, "host_settled_in_another_run_by_eV": {"r²SCAN": 0.38}, "in_r²SCAN": {"start's_distance_from_the_void_Å": 1.7, "at_the_start": {"neighbours": {"N": {"count": 6, "shortest_Å": 2.21, "mean_Å": 2.45}, "Ta": {"count": 11, "shortest_Å": 2.85, "mean_Å": 3.39}}, "charge_e": 1.86, "volume_Å³": 12.8, "moment_μB": 0.0, "atoms_near": "N -1.16 -1.63 0.93; N 0.91 1.60 -1.37; N -0.61 -0.99 -2.06; N 2.08 0.96 1.14; N -2.34 1.02 0.62; N 2.05 -1.66 0.27; Ta 2.71 0.42 -0.77; Ta -1.68 0.00 2.43; Ta 0.88 0.26 -2.97; Ta -1.74 -2.56 -0.94; Ta 1.13 1.13 2.87; Ta 0.39 -3.23 1.05; Ta -1.18 2.85 1.50; N -1.79 1.90 -2.40"}, "host_atoms_displaced_over_1_Å_at_the_start": {"Ta": 1}, "rise_in_the_cell's_pressure_on_insertion_GPa": 2.19, "estimated_change_at_a_relaxed_volume_eV": {"solution_energy": -0.11, "barrier": -0.31}, "at_the_top": {"neighbours": {"N": {"count": 3, "shortest_Å": 2.08, "mean_Å": 2.28}, "Ta": {"count": 12, "shortest_Å": 3.02, "mean_Å": 3.5}}, "charge_e": 1.83, "volume_Å³": 14.7, "moment_μB": 0.0, "atoms_near": "N 1.63 -0.19 -1.28; N -2.12 -0.34 0.63; N -1.36 0.52 -2.07; Ta -2.62 1.37 -0.58; Ta -0.26 0.76 2.91; Ta -1.39 -1.54 2.26; N -0.86 2.86 -0.70; N 2.76 -0.31 1.39; N -0.11 -2.21 -2.20; N -0.73 -3.04 0.86; N 1.95 2.60 -0.77; Ta 3.11 -1.23 -0.41; Ta -0.18 2.01 -2.73; Ta 2.82 1.68 0.89; Ta -1.97 -1.35 -2.63"}, "moving_most_across_the_top": "the guest", "at_the_end": {"neighbours": {"N": {"count": 5, "shortest_Å": 2.15, "mean_Å": 2.55}, "Ta": {"count": 12, "shortest_Å": 2.99, "mean_Å": 3.43}}, "charge_e": 1.8, "volume_Å³": 14.1, "moment_μB": 0.0}, "jump_Å": 2.12, "neighbours_left_behind": 7, "other_atoms_that_moved_over_1_Å": ["Ta 1.9"], "band": [[0.0, 0.0], [0.0, -0.01], [0.1, 0.22], [0.3, 0.73], [0.4, 0.61], [0.4, 1.23], [0.2, 1.46], [0.8, 1.75], [1.5, 3.23], [2.1, 2.84], [2.1, 2.77]], "band's_warnings": ["neb_end_point"], "other_bands'_tops_eV": ["3.93", "4.48"], "moved_with_spin": false, "rise_in_the_cell's_pressure_from_start_to_top_GPa": 2.44}}], "run_times": ["a search for paths on the learned potential PET-MAD-S 1.6 (113 atoms): 3,774 s on 16 vCPUs (AMD EPYC).", "r²SCAN relaxations and elastic bands in our DFT code, for a guest in a void, 9 runs (113 atoms): 849 to 4,564 s each on 16 vCPUs (AMD EPYC 9755, AMD EPYC 9R45, Intel Xeon, Intel Xeon 6975P-C, Intel Xeon Platinum 8488C).", "searches for saddles and their ends with a learned potential, and not DFT, 6 runs (113 atoms): 4 to 108 s each on one shared H100.", "searches for lower electronic states, and single points in r²SCAN, PBEsol and RPBE, in our DFT code, 5 runs (113 atoms): 3,344 to 8,604 s each on 16 vCPUs (AMD EPYC, AMD EPYC 9755, Intel Xeon).", "r²SCAN relaxations and elastic bands in our DFT code, for a guest in a void (113 atoms): 48 s on one H100.", "searches for lower electronic states, and single points in r²SCAN, PBEsol and RPBE, in our DFT code, 3 runs (112 to 113 atoms): 44 to 127 s each on one H100.", "r²SCAN relaxation of an element's crystal in our DFT code (2 atoms): 22 s on 8 vCPUs (AMD EPYC).", "PBEsol relaxation of an element's crystal in our DFT code (2 atoms): 14 s on 8 vCPUs (AMD EPYC).", "RPBE relaxation of an element's crystal in our DFT code (2 atoms): 13 s on 8 vCPUs (AMD EPYC).", "searches for lower electronic states, and single points in r²SCAN, PBEsol and RPBE, in our DFT code (112 atoms): 43 s on one H200."]}